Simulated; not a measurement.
{"formula": "Y3AsS6", "space_group": "Cmc2_1", "property": "electronic permittivity and Born charges", "method": {"name": "HSE06 perturbation theory, with the ions held, on the structure from r²SCAN", "program": "dft", "known_error": "In our tests of HSE06 on 19 crystals without moments, the electronic permittivity was typically 2% from the measured one, and at worst 35% too low."}, "notes": ["The indices and the reflectance, at normal incidence, hold well below the gap and above the vibrations, and the polarisability is by Clausius and Mossotti's relation. A single permittivity is a mean over directions, and the single index and the reflectance follow from the mean electronic permittivity. The principal indices are listed lowest first, and the birefringence is their spread.", "Tensors have x along a and y in the plane of a and b, and a Born tensor is that of the atom at its site's listed position, with a row for each direction of the field. An element's sites are numbered in the structure's order.", "The structure's stability wasn't tested in HSE06.", "The remaining notes are on the crystal's structure and ground state.", "The gap in r²SCAN is typically 20 to 30% too narrow, by our tests."], "structure": {"cell": {"a": 10.547, "b": 13.107, "c": 6.911}, "sites": [["Y", "4a", 0, 0.0994, 0], ["Y", "8b", 0.1865, 0.3973, 0.0733], ["As", "4a", 0, 0.3207, 0.638], ["S", "4a", 0, 0.276, 0.2107], ["S", "4a", 0, 0.4753, 0.8196], ["S", "8b", 0.1628, 0.2396, 0.7875], ["S", "8b", 0.1643, 0.0242, 0.2846]], "relaxed_in": "r²SCAN", "starting_structure": "a calculated one from the Alexandria database"}, "values": {"electronic_permittivity": 6.18, "refractive_index": 2.49, "principal_refractive_indices": [2.441, 2.471, 2.545], "birefringence": 0.104, "reflectance_below_the_gap": 0.182, "electronic_polarisability_Å3_per_formula_unit": 36.1, "electronic_permittivity_tensor": [[5.96, 0, 0], [0, 6.11, 0], [0, 0, 6.48]], "born_charges_e": [{"site": "Y1", "mean": 3.74, "tensor": [[3.18, 0, 0], [0, 4.21, -0.14], [0, 0.2, 3.84]]}, {"site": "Y2", "mean": 3.8, "tensor": [[4.22, 0.49, 0.49], [0.18, 3.46, -0.02], [0.26, -0.21, 3.73]]}, {"site": "As", "mean": 2.63, "tensor": [[2.27, 0, 0], [0, 2.4, 0.16], [0, 0.41, 3.23]]}, {"site": "S1", "mean": -2.78, "tensor": [[-2.51, 0, 0], [0, -2.76, -0.44], [0, -0.01, -3.06]]}, {"site": "S2", "mean": -2.4, "tensor": [[-2.03, 0, 0], [0, -2.43, -0.22], [0, -0.42, -2.74]]}, {"site": "S3", "mean": -1.92, "tensor": [[-2.03, 0.73, -0.21], [0.77, -2.01, 0], [-0.07, 0.03, -1.71]]}, {"site": "S4", "mean": -2.48, "tensor": [[-2.65, -0.14, -0.31], [-0.05, -2.16, -0.06], [-0.01, -0.09, -2.65]]}]}, "ground_state": {"method": "r²SCAN", "program": "dft", "energy_above_hull_meV_per_atom": 62, "magnetic_order": "none"}, "run_times": {"this_property": ["HSE06 single point (20 atoms, 16 k-points): 16 s on 16 vCPUs (AMD EPYC).", "HSE06 DFPT permittivity and Born charges with their ground state (20 atoms, 16 k-points, further k-points of its own for the field's response): 3.5 min on 32 vCPUs (Intel Xeon).", "Together these used 2.0 vCPU-hours."]}}